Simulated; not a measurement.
{"formula": "Sc2Ru2In", "space_group": "Immm", "property": "electric field gradients and quadrupole couplings", "method": {"name": "r²SCAN", "program": "dft", "known_error": "In our tests on 74 crystals, 83 quadrupole couplings of various elements lay typically 10% from the measured ones, and within 25% four times in five, though small ones can be far off."}, "notes": ["The gradients are for atoms at rest. Vzz is the tensor's principal value of largest size. A coupling is the size of eQVzz/h, for the isotope's tabulated quadrupole moment Q (Stone, IAEA, INDC(NDS)-0833, 2021).", "Spin–orbit coupling is left out, which can move the gradients at and beside In. In our tests it moved some heavy elements' by next to nothing, and Bi's in Bi₂Se₃ by over half."], "caution": "Some of these results are doubtful; see the notes after them.", "values": {"sites": {"Sc": {"Vzz_1e21_V_per_m2": -2.57, "asymmetry": 0.06, "isotope": "45Sc", "quadrupole_coupling_size_MHz": 13.7, "highest_NQR_line_MHz": 2.93}, "Ru": {"Vzz_1e21_V_per_m2": -2.16, "asymmetry": 0.09, "isotope": "101Ru", "quadrupole_coupling_size_MHz": 24.1, "highest_NQR_line_MHz": 7.21}, "In": {"Vzz_1e21_V_per_m2": 24.8, "asymmetry": 0.6, "Vzz_axis": "along c", "isotope": "115In", "quadrupole_coupling_size_MHz": 463, "highest_NQR_line_MHz": 74.9}}}, "structure": {"cell": {"a": 4.437, "b": 5.591, "c": 7.565}, "sites": [["Sc", "4i", 0, 0, 0.291], ["Ru", "4g", 0, 0.286, 0], ["In", "2b", 0, 0.5, 0.5]], "relaxed_in": "r²SCAN", "starting_structure": "a calculated one from the Alexandria database"}, "ground_state": {"method": "r²SCAN", "program": "dft", "energy_above_hull_meV_per_atom": 100, "magnetic_order": "none"}, "notes_on_the_results": {"notes": ["By Löwdin's projections, In's p orbital along the axis of Vzz holds 0.72 electrons, and the two across it 0.90 each on average. These counts move charge from anions to cations, so they compare only between sites with like neighbours, and to about 0.03 electron. In our tests an imbalance of under 0.2 electron followed the gradient poorly.", "At Sc and Ru, a coarser mesh of k-points may change the gradient by up to a quarter, or by 0.04 × 10²¹ V/m² where it is small."]}, "run_times": {"this_property": ["r²SCAN single point with electric field gradients (5 atoms, 4,320 k-points): 20 s on 16 vCPUs (Intel Xeon).", "r²SCAN single point with electric field gradients (5 atoms, 2,025 k-points): 33 s on 4 vCPUs (Intel Xeon).", "r²SCAN single point (5 atoms, 1,152 k-points): 29 s on 4 vCPUs (Intel Xeon).", "Together these used 9.5 vCPU-minutes."]}}